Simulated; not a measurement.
{"formula": "Hf2Ta4Ga3C3", "space_group": "C2/c", "property": "relaxed structure and formation energy", "method": {"name": "r²SCAN", "program": "dft", "known_error": "On alloys and other crystals with few anions or none in our tests, it missed measured formation enthalpies by 0.05 eV per atom and volumes by 1.5% on average. Its competing phases and elements may have used any of our builds. Put on one zero, their energies agreed within 0.13 meV per atom in nine of ten, but about one magnetic run in fifty ended in another state."}, "notes": ["A learned potential took the relaxation's first steps, and DFT finished it. No distortion of lower symmetry was looked for, except any that an order of spins or orbitals brings, so the crystal may be unstable against one.", "The values with spin–orbit coupling rest on a further run, with no atom moved. All the others leave it out.", "The hull is built from a list of measured and predicted phases of these elements, in the same method. Most of those were relaxed by a learned potential and then loosely by DFT, which in a few left the potential's cell as it was.", "In our tests the cohesive energies of 22 transition metals missed by 0.4 eV per atom on average, and a compound carries its elements' errors in proportion.", "The states at the Fermi level are averaged over about 0.1 eV.", "A label such as Ta1 counts that element's sites, in the structure's order.", "Our list of phases has no other structure of this formula, so none was compared."], "values": {"formation_energy_eV_per_atom": -0.703, "energy_above_hull_meV_per_atom": 0, "cohesive_energy_eV_per_atom": 7.03, "band_gap_eV": 0.0, "states_at_fermi_level_per_eV_per_atom": 0.26, "unenhanced_sommerfeld_coefficient_mJ_per_K2_per_mol_of_atoms": 0.61, "density_g_per_cm3": 12.47, "volume_Å3_per_atom": 14.71, "magnetic_order": "none", "formation_energy_with_spin_orbit_eV_per_atom": -0.708, "band_gap_with_spin_orbit_eV": 0.0, "states_at_fermi_level_with_spin_orbit_per_eV_per_atom": 0.24, "dimensions_of_bonding": 3, "is_polar": false, "nearest_neighbours_Å": {"Ta–C": 2.16, "Hf–C": 2.27, "Ta–Ga": 2.81}, "neighbours": {"Hf": "3 C (2 at 2.27 and 1 at 2.29 Å), 3 Ga (1 at 2.89 and 2 at 2.90 Å), 8 Ta (4 at 3.12 and 4 at 3.18 Å) and 1 Hf at 3.25 Å", "Ta1 and Ta2": "3 C at 2.16 to 2.19 Å, 3 Ga at 2.81 to 2.83 Å, 5 Ta at 3.01 to 3.17 Å and 4 Hf at 3.12 to 3.18 Å", "Ga1 and Ga2": "4 Ta at 2.81 to 2.83 Å, 2 Hf at 2.89 to 2.90 Å and 4 Ga at 2.98 Å", "C1 and C2": "4 Ta at 2.16 to 2.19 Å and 2 Hf at 2.27 to 2.29 Å [CTa₄Hf₂ octahedron, angles 87 to 94°]"}, "lowest_mixture_of_other_formulas": [{"formula": "Ta2GaC", "space_group": "P6_3/mmc", "share_of_atoms": 0.5, "formation_energy_eV_per_atom": -0.577, "structure_is_from": "the Materials Project"}, {"formula": "Hf4Ta2Ga3C3", "space_group": "C2/c", "share_of_atoms": 0.5, "formation_energy_eV_per_atom": -0.793, "structure_is_from": "OQMD"}], "energy_above_that_mixture_meV_per_atom": -18}, "structure": {"cell": {"a": 9.462, "b": 5.459, "c": 14.035, "beta": 103.05}, "sites": [["Hf", "8f", 0.0482, 0.0817, 0.9007], ["Ta", "8f", 0.1123, 0.4123, 0.0869], ["Ta", "8f", 0.223, 0.4184, 0.4131], ["Ga", "4e", 0, 0.5435, 0.25], ["Ga", "8f", 0.1869, 0.1025, 0.2511], ["C", "4c", 0.25, 0.25, 0], ["C", "8f", 0.0838, 0.2512, 0.5]], "relaxed_in": "r²SCAN", "before_relaxation": {"source": "a calculated one from the Open Quantum Materials Database", "space_group": "C2/c", "cell": {"a": 9.491, "b": 5.479, "c": 14.144, "beta": 103.02}, "sites": [["Hf", "8f", 0.0485, 0.0818, 0.9019], ["Ta", "8f", 0.1124, 0.4127, 0.0866], ["Ta", "8f", 0.2227, 0.4186, 0.4134], ["Ga", "4e", 0, 0.5475, 0.25], ["Ga", "8f", 0.1852, 0.1017, 0.2512], ["C", "4c", 0.25, 0.25, 0], ["C", "8f", 0.0837, 0.2511, 0.5]]}}, "notes_on_the_results": {"notes": ["Through its 3 C, Hf shares edges with 1 Hf and 2 Ta, and corners with 1 Hf (Hf–C–Hf 180°) and 8 Ta. Through its 3 C, each Ta shares edges with 1 Hf and 2 Ta, and corners with 4 Hf and 5 Ta (Ta–C–Ta 92 to 180°). That count leaves out Ga.", "The formation energy is relative to hcp Hf, bcc Ta, α-Ga and graphite.", "The relaxed crystal is itself among the listed phases, one from OQMD.", "No lower state came from starting with parallel spins."]}, "run_times": {"relaxation_and_ground_state": ["The learned potential PET-MAD, first guess at the structure, which DFT may not use (24 atoms): 19 s on 4 vCPUs (Intel Xeon).", "r²SCAN single point, 5 runs (24 atoms): from 7 s (98 k-points, light settings) to 22 s (243 k-points) on 16 vCPUs (AMD EPYC), summing to 68 s.", "r²SCAN relaxation (24 atoms, 120 k-points, 6 steps): 24 s on 16 vCPUs (AMD EPYC).", "r²SCAN single point with band energies (24 atoms, 147 k-points, bands at 164 k-points): 57 s on 16 vCPUs (AMD EPYC).", "r²SCAN single point with density of states (24 atoms, 54 k-points, 432-point k-mesh for the density of states): 26 s on 16 vCPUs (AMD EPYC).", "r²SCAN+SOC single point with density of states (24 atoms, 54 k-points, 432-point k-mesh for the density of states): 1.9 min on 16 vCPUs (AMD EPYC).", "Together these used 78 vCPU-minutes."]}}